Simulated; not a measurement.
{"formula": "MoMn8Ru3", "space_group": "P3m1", "property": "Mössbauer parameters", "of": {"nucleus": "99Ru"}, "method": {"name": "r²SCAN", "program": "dft", "known_error": "In our tests its isomer shifts missed 11 measured ones by 0.06 mm/s on average, of a range of 1.9."}, "notes": ["The parameters are for atoms at rest. Velocities are for the γ ray of 89.4 keV. The coupling is eQVzz, for the excited level's tabulated quadrupole moment Q of +231 mb (Stone, IAEA, INDC(NDS)-0833, 2021). A site's number counts its element's sites in the structure's order.", "The hyperfine field rests on the calculated magnetic order, leaves out its orbital and dipolar parts, which can be as large, and isn't given as a value. In our tests on two oxides, with parallel spins, it was 0.9 and 2.9 times the measured one.", "The isomer shift is against Ru metal, from the density at the nucleus by a straight line that is fitted to the measured shifts of 11 sites. Four of those are complex ions, which we calculated in salts of our own choice. We haven't compared this nucleus's calculated couplings with measured ones.", "The gradients are those of the magnetic state, whose order, uneven filling of the orbitals or slight distortion can give a site a gradient or an asymmetry that the structure's symmetry forbids.", "Where the asymmetry is near 1, the signs and Vzz's axis say little.", "The remaining notes are on the crystal's structure and ground state.", "A non-collinear magnetic order, of which none was calculated, may be lower.", "r²SCAN can give a metal moments that are too large, or that the real one lacks, and can choose the wrong order."], "caution": "The crystal's structure or ground state is in some doubt; see the notes after the results.", "values": {"sites": {"Ru1": {"isomer_shift_mm_per_s": -0.17, "quadrupole_coupling_mm_per_s": -0.15, "Vzz_1e21_V_per_m2": -1.88, "asymmetry": 0.91, "Vzz_axis": "at 45° to its shortest bond (to Mn)", "contact_hyperfine_field_T": null}, "Ru2": {"isomer_shift_mm_per_s": -0.16, "quadrupole_coupling_mm_per_s": -0.11, "Vzz_1e21_V_per_m2": -1.38, "asymmetry": 0.86, "Vzz_axis": "at 36° to its shortest bond (to Mn)", "contact_hyperfine_field_T": null}, "Ru3": {"isomer_shift_mm_per_s": -0.21, "quadrupole_coupling_mm_per_s": 0.14, "Vzz_1e21_V_per_m2": 1.75, "asymmetry": 0.9, "Vzz_axis": "towards a neighbouring Mn", "contact_hyperfine_field_T": null}}, "mean_isomer_shift_mm_per_s": -0.18}, "structure": {"cell": {"a": 4.793, "c": 7.778}, "sites": [["Mo", "1a", 0, 0, 0], ["Mn", "1b", "1/3", "2/3", 0.0697], ["Mn", "1b", "1/3", "2/3", 0.57], ["Mn", "3d", 0.1599, 0.8401, 0.3208], ["Mn", "3d", 0.5072, 0.4928, 0.8171], ["Ru", "1a", 0, 0, 0.6422], ["Ru", "1c", "2/3", "1/3", 0.1371], ["Ru", "1c", "2/3", "1/3", 0.4988]], "relaxed_in": "r²SCAN", "starting_structure": "a calculated one from the Alexandria database"}, "ground_state": {"method": "r²SCAN", "program": "dft", "energy_above_hull_meV_per_atom": 217, "magnetic_order": "antiferromagnetic"}, "notes_on_the_results": {"notes": ["At Ru1 the calculation gives a contact hyperfine field of size 2.7 T.", "At Ru2 the calculation gives a contact hyperfine field of size 2.8 T.", "At Ru3 the calculation gives a contact hyperfine field of size 3.2 T.", "By Löwdin's projections, Ru1's d orbitals hold 7.39 electrons, and dxy + dx²−y² − (dxz + dyz)/2 − dz² is −0.03, with z along the axis of Vzz; Ru2's d orbitals hold 7.37 electrons, and dxy + dx²−y² − (dxz + dyz)/2 − dz² is +0.01, with z along the axis of Vzz; Ru3's d orbitals hold 7.40 electrons, and dxy + dx²−y² − (dxz + dyz)/2 − dz² is +0.01, with z along the axis of Vzz. These counts move charge from anions to cations, so they compare only between sites with like neighbours, and to about 0.03 electron. A positive imbalance makes Vzz more positive, but uneven p orbitals, which aren't counted, often outweigh it.", "The remaining notes are on the crystal's structure and ground state.", "In its magnetic order, a distortion strains the crystal by up to 0.8% and shifts atoms by up to 0.07 Å, which is averaged out in the structure that is given."]}, "run_times": {"this_property": ["r²SCAN single point with electric field gradients, 2 runs (24 atoms, spin-polarised): 7.4 min (288 k-points) and 23 min (576 k-points) on 16 vCPUs.", "r²SCAN single point (24 atoms, 288 k-points, spin-polarised): 7.0 min on 16 vCPUs (Intel Xeon).", "Together these used 10 vCPU-hours."]}}